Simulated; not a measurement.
{"formula": "SrTaSbO6", "space_group": "P-31c", "property": "Seebeck coefficient against doping and temperature", "of": {"carriers": "electrons"}, "method": {"name": "Boltzmann equation at a constant relaxation time, on HSE06's bands with spin–orbit coupling, as our own script fitted them to its levels and r²SCAN's", "program": "The DFT code and BoltzTraP2 26.3.1", "known_error": "In our only tests with gaps over 1 eV in r²SCAN, on three oxides and TiCoSb, whose gaps reach 2.2 eV, it fell short of all 14 measured coefficients, typically by a third. Our checks add no k-points between the lines that a note describes, so a value can occasionally be off by several times what they show, above all where many bands cross near an edge, as in a supercell."}, "notes": ["Each mass is that of one parabolic band with as many electrons and the same conductivity or Seebeck coefficient.", "While one sign of carrier conducts, the coefficient depends on how the relaxation time changes with energy, and not on its length. The second set of values has scattering in proportion to the density of states, which in doped crystals missed measurements by more, nearly always falling short, and sometimes had the wrong sign.", "The highest power factor is sought among the dopings of 10¹⁷ to 10²¹ per cm³ that give the coefficient the carriers' own sign, and leave the Fermi level within 0.5 eV of the gap.", "Doping only moves the Fermi level in the static crystal's bands, which is crude at 10²¹ per cm³. Phonon drag and polarons are left out, and whether the crystal can be so doped or so heated isn't calculated.", "The remaining notes are on the crystal's structure and ground state.", "In a wide-gap oxide of Ti, V, Nb, Ta, Mo or W, the gap in r²SCAN is typically 0 to 15% below the measured edge of absorption, by our tests."], "caution": "Some of these results are doubtful; see the notes after them.", "values": {"net_doping_per_cm3": [1e+18, 1e+19, 1e+20, 1e+21], "seebeck_coefficient_microvolt_per_K": {"300 K": [-574, -376, -179, -29], "600 K": [-634, -435, -237, -58], "900 K": [-668, -469, -271, -82]}, "seebeck_coefficient_with_scattering_by_density_of_states_microvolt_per_K": {"300 K": [-565, -367, -173, -21], "600 K": [-624, -426, -228, -43], "900 K": [-655, -456, -257, -62]}, "seebeck_coefficient_by_axis_microvolt_per_K": {"a": {"300 K": [-574, -376, -179, -29], "600 K": [-634, -435, -237, -58], "900 K": [-668, -470, -271, -82]}, "c": {"300 K": [null, null, null, null], "600 K": [null, null, null, null], "900 K": [null, null, null, null]}}, "conductivity_over_relaxation_time_1e18_per_ohm_m_s": {"300 K": [0.034, 0.34, 3.4, 29], "600 K": [0.032, 0.32, 3.2, 28], "900 K": [0.031, 0.31, 3.0, 26]}, "conductivity_over_relaxation_time_by_axis_1e18_per_ohm_m_s": {"a": {"300 K": [0.051, 0.51, 5.0, 43], "600 K": [0.049, 0.48, 4.8, 41], "900 K": [0.046, 0.46, 4.5, 39]}, "c": {"300 K": [null, null, null, null], "600 K": [null, null, null, null], "900 K": [null, null, null, null]}}, "fermi_level_above_the_conduction_band_bottom_eV": {"300 K": [-0.11, -0.05, 0.02, 0.23], "600 K": [-0.27, -0.15, -0.02, 0.22], "900 K": [-0.44, -0.27, -0.08, 0.21]}, "conductivity_mass_in_electron_masses": {"300 K": [0.83, 0.83, 0.84, 0.99], "600 K": [0.87, 0.87, 0.88, 1.0], "900 K": [0.92, 0.92, 0.93, 1.1]}, "seebeck_mass_in_electron_masses": {"300 K": [1.9, 1.9, 1.7, 0.98], "600 K": [1.5, 1.5, 1.4, 0.98], "900 K": [1.3, 1.3, 1.2, 0.96]}, "highest_power_factor_over_relaxation_time_1e10_W_per_m_K2_s": {"300 K": 11, "600 K": 20, "900 K": 28}, "doping_at_that_power_factor_per_cm3": {"300 K": 1e+20, "600 K": 2e+20, "900 K": 3e+20}, "seebeck_coefficient_at_that_power_factor_microvolt_per_K": {"300 K": -169, "600 K": -172, "900 K": -176}, "gap_of_these_bands_eV": 4.85}, "structure": {"cell": {"a": 5.327, "c": 10.643}, "sites": [["Sr", "2b", 0, 0, 0], ["Ta", "2c", "1/3", "2/3", 0.25], ["Sb", "2d", "2/3", "1/3", 0.25], ["O", "12i", -0.0009, 0.3812, 0.1468]], "relaxed_in": "r²SCAN", "starting_structure": "a calculated one from the Alexandria database"}, "ground_state": {"method": "r²SCAN", "program": "dft", "energy_above_hull_meV_per_atom": 54, "magnetic_order": "none"}, "notes_on_the_results": {"notes": ["The bands are r²SCAN's, corrected by a fit to HSE06's own levels at 38 k-points. Near the edges the fit misses a point that is left out of it by about 4 meV, on average.", "The bands have a gap of 4.85 eV, against a gap of 3.77 eV in r²SCAN with spin–orbit coupling.", "Within 0.3 eV of their bottom, the conduction bands have minima at Γ (one valley, shared by 2 bands).", "The sums count the calculated bands' states within 1.2 eV of the band edges, with BoltzTraP2's limit on the Fermi function's argument (fd._FD_XMAX) set to 60. For the second set, our script finds the mean squared velocity at each energy in bins of 0.005 meV, on up to eight randomly shifted k-meshes.", "BoltzTraP2 interpolated the bands from 109 k-points that symmetry leaves distinct, and misses further points near the edges by about 5 meV. The crystal's lattice planes lie up to 10.6 Å apart, so each k-point near a band edge was put on a line of 16 across the zone, at right angles to those planes. As a check, the sums were repeated with lines of half as many, and with a Fourier series that is smoother from one line to the next, each time with other random shifts. That changes the given tables of Seebeck coefficients and conductivities by 4% or less, with a coefficient's size taken as at least 86 μV/K and at most 500. The values along an axis are null wherever it conducts under 2% as well as the best, since the fit's errors of a few meV can exceed the bands' own dispersion along it.", "The values without an axis are for grains of all orientations side by side. It can conduct under 5% as well along c as it does at best, so the coefficient there is of little use."]}, "run_times": {"this_property": ["r²SCAN+SOC single point with band energies, 4 runs (18 atoms, 48 k-points): from 8 s (bands at 8 k-points) to 41 s (bands at 47 k-points) on 16 vCPUs, summing to 86 s.", "Gaussian-process model of a hybrid's correction to the bands, 3 runs: 1 s each on 4 vCPUs (AMD EPYC), summing to 3 s.", "HSE06+SOC single point with band energies, 4 runs (18 atoms, 32 k-points, light settings): from 2.4 min to 5.8 min (both of those: bands at 9 k-points) on 32 vCPUs (Intel Xeon), summing to 14 min.", "r²SCAN+SOC single point with band energies (18 atoms, 48 k-points, bands at 80 k-points): 95 s on 16 vCPUs (Intel Xeon).", "BoltzTraP2, band interpolation and Boltzmann transport, 3 runs (18 atoms, 18 bands): from 26 s (109 irreducible k-points) to 29 s (57 irreducible k-points) on 4 vCPUs (AMD EPYC), summing to 83 s.", "BoltzTraP2, band interpolation and search for valleys (18 atoms, 18 bands, 35 irreducible k-points): 3 s on 4 vCPUs (AMD EPYC).", "Together these used 8.5 vCPU-hours."]}}